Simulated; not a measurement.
{"formula": "ScNi4Al", "space_group": "F-43m", "property": "Bader charges", "method": {"name": "r²SCAN, with Bader's analysis of the density", "program": "our DFT code", "known_error": "In our tests on over 100 crystals, our DFT code's and VASP's mean charges of an element differed by 0.01 e in the median, and by about 0.3 e at most, in perchlorates, where our DFT code's match a calculation with all the electrons."}, "notes": ["A Bader charge is not an oxidation state: in a salt it's usually smaller, and in an alloy it also counts how the atoms share the space.", "Our own script averages the atoms' charges, and gives any maximum of the density on a bond between two like atoms of a non-metal or metalloid to those atoms.", "Electrons between the atoms, as in an electride, count as an atom's unless the density has a maximum there."], "values": {"mean_charges_e": {"Sc": 1.55, "Ni": -0.65, "Al": 1.05}, "mean_basin_volumes_Å3": {"Sc": 10.0, "Ni": 13.7, "Al": 10.8}}, "structure": {"cell": {"a": 6.705}, "sites": [["Sc", "4a", 0, 0, 0], ["Ni", "16e", 0.6241, 0.6241, 0.6241], ["Al", "4c", 0.25, 0.25, 0.25]], "relaxed_in": "r²SCAN", "starting_structure": "a calculated one from the Alexandria database"}, "ground_state": {"method": "r²SCAN", "program": "our DFT code", "energy_above_hull_meV_per_atom": 32, "magnetic_order": "none"}, "run_times": {"this_property": ["Our DFT code, r²SCAN single point with Bader charges (6 atoms, 11×11×11 k-mesh): 13 s on 4 vCPUs (AMD EPYC)."]}}